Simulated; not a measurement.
{"formula": "UFeB4", "space_group": "Pbam", "property": "relaxed structure and formation energy", "method": {"name": "r²SCAN", "program": "dft", "known_error": "On compounds of Pa to Cm in our tests, with or without rVV10, it missed over 50 measured formation enthalpies by 0.07 to 0.08 eV per atom and 147 volumes by 2.2% on average."}, "notes": ["A learned potential took the relaxation's first steps, and DFT finished it. No distortion of lower symmetry was looked for, except any that an order of spins or orbitals brings, so the crystal may be unstable against one.", "The values with spin–orbit coupling rest on a further run, with no atom moved and the spins started along c. All the others leave it out. With Pa to Cm we haven't tested the coupling's effect on the formation energy, which can differ much between functionals.", "The hull is built from a list of measured and predicted phases of these elements, in the same method. Most of those were relaxed by a learned potential and then loosely by DFT, which in a few left the potential's cell as it was.", "In our tests the cohesive energies of 22 transition metals missed by 0.4 eV per atom on average, and a compound carries its elements' errors in proportion.", "In our tests the cohesive energies of Th to Cm missed by up to 1 eV per atom.", "The states at the Fermi level are averaged over about 0.1 eV.", "A label such as B1 counts that element's sites, in the structure's order.", "r²SCAN puts the magnetic metals Cr, Fe and Co too low in energy beside many of their compounds, so one that has been made can seem unstable, most of all where that element is among its competing phases. In our tests, the formation energies of CoSb, Co₂P, Zr₂Co, HfCo₂, FeGe, FeSi and Cr₃Si lay about 0.1 to 0.2 eV per atom above measured ones, but those of Pt's alloys with Cr or Fe (CrPt₃, FePt, FePt₃ and Fe₃Pt) lay about as far below.", "A partly filled 5f shell has several states in r²SCAN, and a calculation can end in one that is up to 0.1 eV per atom above the lowest, with another gap and another ranking of the magnetic orders. In our tests, r²SCAN's volumes for metals with moments on uranium ran from 4% too small to 7% too large.", "The moments on uranium are the spins alone, without the orbital moment, which opposes the spin and is usually as large or larger. The real moments on uranium, and their order, may be quite different, and in many such metals they vanish.", "Uranium has no stable isotope, so this crystal is radioactive.", "DFT can miss strong correlation in the 5f bands of uranium, so the real states at the Fermi level may be quite different.", "r²SCAN can give a metal moments that are too large, or that the real one lacks, and can choose the wrong order."], "caution": "Some of these results are doubtful; see the notes after them.", "values": {"formation_energy_eV_per_atom": -0.497, "energy_above_hull_meV_per_atom": 0, "cohesive_energy_eV_per_atom": 6.31, "band_gap_eV": 0.0, "states_at_fermi_level_per_eV_per_atom": 0.52, "unenhanced_sommerfeld_coefficient_mJ_per_K2_per_mol_of_atoms": 1.24, "density_g_per_cm3": 9.75, "volume_Å3_per_atom": 9.57, "magnetic_order": "ferromagnetic", "kind_of_order_is_decided_in_this_method": false, "net_moment_μB_per_formula_unit": 2.79, "formation_energy_with_spin_orbit_eV_per_atom": -0.52, "band_gap_with_spin_orbit_eV": 0.0, "states_at_fermi_level_with_spin_orbit_per_eV_per_atom": 0.57, "dimensions_of_bonding": 3, "is_polar": false, "nearest_neighbours_Å": {"B–B": 1.69, "Fe–B": 2.22, "U–B": 2.59}, "neighbours": {"U": "14 B at 2.59 to 2.71 Å, 4 Fe at 2.98 to 3.07 Å and 5 U (2 at 3.42, 2 at 3.72 and 1 at 3.74 Å)", "Fe": "10 B at 2.22 to 2.30 Å, 1 Fe at 2.55 Å and 4 U at 2.98 to 3.07 Å", "B1": "3 B (1 at 1.73, 1 at 1.80 and 1 at 1.81 Å), 2 Fe at 2.27 Å and 4 U (2 at 2.64 and 2 at 2.71 Å)", "B2": "3 B (1 at 1.69 and 2 at 1.73 Å), 4 Fe (2 at 2.29 and 2 at 2.30 Å) and 2 U at 2.59 Å", "B3": "3 B (1 at 1.73, 1 at 1.79 and 1 at 1.80 Å), 2 Fe at 2.27 Å and 4 U (2 at 2.66 and 2 at 2.71 Å)", "B4": "3 B (2 at 1.80 and 1 at 1.81 Å), 2 Fe at 2.22 Å and 4 U (2 at 2.68 and 2 at 2.69 Å)"}, "lowest_mixture_of_other_formulas": [{"formula": "UB4", "space_group": "P4/mbm", "share_of_atoms": 0.625, "formation_energy_eV_per_atom": -0.564, "structure_is_from": "the Materials Project"}, {"formula": "Fe2B", "space_group": "I4/mcm", "share_of_atoms": 0.25, "formation_energy_eV_per_atom": -0.243, "structure_is_from": "the Materials Project"}, {"formula": "UB2", "space_group": "P6/mmm", "share_of_atoms": 0.125, "formation_energy_eV_per_atom": -0.597, "structure_is_from": "the Materials Project"}], "energy_above_that_mixture_meV_per_atom": -10}, "structure": {"cell": {"a": 5.886, "b": 11.409, "c": 3.419}, "sites": [["U", "4g", 0.1261, 0.1504, 0], ["Fe", "4g", 0.1319, 0.4115, 0], ["B", "4h", 0.0258, 0.691, 0.5], ["B", "4h", 0.113, 0.5459, 0.5], ["B", "4h", 0.1369, 0.9663, 0.5], ["B", "4h", 0.2176, 0.814, 0.5]], "relaxed_in": "r²SCAN", "before_relaxation": {"source": "a calculated one from the Materials Project", "space_group": "Pbam", "cell": {"a": 5.873, "b": 11.381, "c": 3.375}, "sites": [["U", "4g", 0.1274, 0.1504, 0], ["Fe", "4g", 0.1348, 0.4111, 0], ["B", "4h", 0.0242, 0.6913, 0.5], ["B", "4h", 0.1136, 0.5457, 0.5], ["B", "4h", 0.135, 0.9659, 0.5], ["B", "4h", 0.2163, 0.8132, 0.5]]}}, "notes_on_the_results": {"notes": ["The formation energy is relative to α-U, ferromagnetic bcc Fe and α-rhombohedral B.", "Another structure of this formula, one built by analogy with a form of URuB₄, in space group Cmmm, lies 2 meV per atom below the crystal, which counts as a tie, and has nearly the same volume.", "The relaxed crystal is itself among the listed phases, one from the Materials Project, and the Materials Project or the COD lists a sample in its space group.", "The magnetic order is undecided, since the lowest states are too close to rank with confidence."]}, "run_times": {"relaxation_and_ground_state": ["The learned potential PET-OMat, first guess at the structure, which DFT may not use (24 atoms): 12 s on 4 vCPUs (AMD EPYC).", "r²SCAN single point (24 atoms, 48 k-points, spin-polarised): 58 s on 4 vCPUs (AMD EPYC).", "r²SCAN single point, 29 runs: from 14 s (24 atoms, 216 k-points, light settings) to 3.0 min (96 atoms, 60 k-points, spin-polarised, light settings) on 16 vCPUs (AMD EPYC), summing to 32 min.", "r²SCAN relaxation, 5 runs (spin-polarised): from 3.0 min (24 atoms, 180 k-points, 6 steps) to 6.3 min (48 atoms, 96 k-points, 7 steps) on 16 vCPUs (AMD EPYC), summing to 26 min.", "r²SCAN single point with band energies (24 atoms, 360 k-points, bands at 176 k-points, spin-polarised): 1.8 min on 16 vCPUs (AMD EPYC).", "r²SCAN single point with density of states (24 atoms, 135 k-points, 1,080-point k-mesh for the density of states, spin-polarised): 62 s on 16 vCPUs (AMD EPYC).", "r²SCAN+SOC single point with density of states (24 atoms, 135 k-points, 1,080-point k-mesh for the density of states): 11 min on 16 vCPUs (AMD EPYC).", "Together these used 19 vCPU-hours."]}}